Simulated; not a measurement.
{"formula": "Zr2CrIn", "space_group": "P4/mmm", "property": "optical response and colour of a metal", "method": {"name": "r²SCAN", "program": "dft", "known_error": "In our tests on 21 metals, its reflectance near 633 nm missed the measured one by 4 percentage points in the median, but by 19 to 28 in copper, TiN and AuAl₂, and in an earlier test by 38 in VN."}, "notes": ["The spectrum is that of independent particles, without local fields or spin–orbit coupling. The free electrons' damping isn't calculated, but taken as 0.1 eV. The transitions between bands are smeared by 0.1 eV, and their lifetimes, which would smooth peaks and dips, are left out.", "A reflectance is a flat surface's at normal incidence, and the colour is that of its mirror reflection in daylight. They and ε are means over polarisations. The film is free-standing and has that mean ε, and the sunlight is AM1.5G. The sphere is far smaller than the wavelength, and a value for a range is a mean over photon energy.", "These are the figures of the magnetic order that is given, and can change much with that order. The plasma energy and colour can be far off if the moments are false.", "The lowest plasmon is taken as the first energy at which ε₁ rises through zero with an ε₂ under 2, or under 5 if that zero is sharp. The strongest peak of energy loss can lie far higher. Over 8 eV ε₁ often grazes zero, so the plasmon can be many eV wide, and another zero could have counted. Its energy hasn't been tested against measurement.", "The remaining notes are on the crystal's structure and ground state.", "r²SCAN puts the magnetic metals Cr, Fe and Co too low in energy beside many of their compounds, so one that has been made can seem unstable, most of all where that element is among its competing phases.", "r²SCAN can give a metal moments that are too large, or that the real one lacks, and can choose the wrong order."], "structure": {"cell": {"a": 3.356, "c": 7.049}, "sites": [["Zr", "2g", 0, 0, 0.2197], ["Cr", "1c", 0.5, 0.5, 0], ["In", "1d", 0.5, 0.5, 0.5]], "relaxed_in": "r²SCAN", "starting_structure": "a calculated one from the Alexandria database"}, "values": {"unscreened_plasma_energy_of_free_electrons_eV": 3.38, "least_unscreened_plasma_energy_over_polarisations_eV": 2.67, "polarisation_of_plasmon_and_onset": "across c", "lowest_plasmon_eV": 15.61, "interband_onset_eV": null, "reflectance_percent": {"450 nm": 55, "550 nm": 55, "633 nm": 55, "650 nm": 55}, "permittivity_at_633_nm": {"ε1": 9.7, "ε2": 28}, "interband_ε2": {"0.5 eV": 20, "0.75 eV": 22, "1 eV": 25, "1.25 eV": 23, "1.5 eV": 24, "2 eV": 28, "3 eV": 22, "5 eV": 11}, "colour_CIELAB": {"L*": 79, "a*": 0, "b*": 0, "C*": 0}, "sunlight_absorbed_by_an_opaque_piece_percent": 46, "daylight_through_a_10_nm_film_percent": 16, "width_of_hyperbolic_range_eV": 0.0, "absorption_of_a_small_sphere_in_water_um2_per_um3": {"400 to 700 nm": 9.9, "700 to 1350 nm": 3.6}, "mean_interband_ε2_from_800_to_2500_nm": 23}, "ground_state": {"method": "r²SCAN", "program": "dft", "energy_above_hull_meV_per_atom": 185, "magnetic_order": "ferromagnetic"}, "notes_on_the_results": {"notes": ["The free electrons' plasma energy is 3.38 eV (3.7 across c and 2.7 along c). The plasmon is given for light polarised across c, where the crystal conducts best. That polarisation's ε₁ first rises through zero at 0.62 eV, but with an ε₂ of 23 that is too damped to count as a plasmon. The lowest zero that is sharp, or has little loss, is the plasmon at 15.61 eV.", "Up to 8 eV, the mean ε₂ of the transitions between bands has a local peak of 28 at 1.8 eV. For light polarised across c, the ε₂ of the transitions between bands is already over 1 at 0.3 eV, the lowest energy that is looked at, so no onset is given. A clear window, in which it stays under 1 just above the plasmon, is looked for only where the plasmon lies under 5 eV.", "At 633 nm, depending on the polarisation, it reflects 56% across c and 53% along c, a contrast of 3 points.", "The absorption of a small sphere of it in water has no strong, clear peak between 0.5 and 5 eV, but rises to 43 μm² per μm³ by 5 eV. The sphere's plasmon needs ε₁ near −3.5 and a small ε₂.", "From 2.60 eV to 3.00 eV, ε₁ is negative for one polarisation and positive for another, and that is the widest of several such stretches. But to count as hyperbolic it has to be larger in size than ε₂ in both, and no such range is 0.05 eV wide. Within that stretch it comes nearest at 2.76 eV, where ε is −1.3 + 22i across c and 4.6 + 21i along c."]}, "run_times": {"this_property": ["r²SCAN single point with independent-particle optics (4 atoms, 2,700 k-points, 1,350-point k-mesh for the optics, 65 bands, k·p interpolation between the k-points, spin-polarised): 1.8 min on 4 vCPUs (Intel Xeon)."]}}